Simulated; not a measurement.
{"formula": "Ba4Zn3Ga2", "space_group": "C2/m", "property": "relaxed structure and formation energy", "method": {"name": "r²SCAN", "program": "dft", "known_error": "On alloys and other crystals with few anions or none in our tests, it missed measured formation enthalpies by 0.05 eV per atom and volumes by 1.5% on average. Its competing phases and elements may have used any of our builds. Put on one zero, their energies agreed within 0.13 meV per atom in nine of ten, but about one magnetic run in fifty ended in another state."}, "notes": ["A learned potential took the relaxation's first steps, and DFT finished it. No distortion of lower symmetry was looked for, except any that an order of spins or orbitals brings, so the crystal may be unstable against one.", "The states at the Fermi level are averaged over about 0.1 eV.", "A label such as Ba1 counts that element's sites, in the structure's order.", "The formation energy is relative to bcc Ba, hcp Zn and α-Ga.", "Our list of phases has no other structure of this formula, so none was compared."], "values": {"formation_energy_eV_per_atom": null, "energy_above_hull_meV_per_atom": 76, "cohesive_energy_eV_per_atom": 2.29, "band_gap_eV": 0.0, "states_at_fermi_level_per_eV_per_atom": 0.59, "unenhanced_sommerfeld_coefficient_mJ_per_K2_per_mol_of_atoms": 1.4, "density_g_per_cm3": 5.21, "volume_Å3_per_atom": 31.32, "magnetic_order": "antiferromagnetic", "kind_of_order_is_decided_in_this_method": true, "net_moment_μB_per_formula_unit": 0.0, "dimensions_of_bonding": 3, "is_polar": false, "nearest_neighbours_Å": {"Zn–Ga": 2.62, "Zn–Zn": 2.64, "Ba–Ga": 3.44}, "neighbours": {"Ba1": "3 Ga (2 at 3.50 and 1 at 3.65 Å), 4 Zn (2 at 3.68, 1 at 3.69 and 1 at 4.02 Å) and 7 Ba at 3.74 to 4.26 Å", "Ba2": "2 Ga at 3.44 and 3.48 Å, 6 Zn (2 at 3.49, 2 at 3.64 and 2 at 3.73 Å) and 6 Ba at 3.58 to 4.26 Å", "Zn1": "2 Zn at 2.64 Å, 4 Ga at 2.67 Å and 4 Ba at 3.73 Å", "Zn2": "2 Ga at 2.62 Å, 1 Zn at 2.64 Å and 7 Ba at 3.49 to 3.69 Å", "Ga": "4 Zn (2 at 2.62 and 2 at 2.67 Å), 1 Ga at 3.21 Å and 5 Ba at 3.44 to 3.65 Å"}, "lowest_mixture_of_other_formulas": [{"formula": "Ba8Ga7", "space_group": "P2_13", "share_of_atoms": 0.476, "formation_energy_eV_per_atom": -0.468, "structure_is_from": "the Materials Project"}, {"formula": "Ba2Zn3", "space_group": "Immm", "share_of_atoms": 0.442, "formation_energy_eV_per_atom": null, "structure_is_from": "Alexandria"}, {"formula": "BaZn5", "space_group": "Cmcm", "share_of_atoms": 0.082, "formation_energy_eV_per_atom": -0.26, "structure_is_from": "the Materials Project"}], "energy_above_that_mixture_meV_per_atom": 76}, "structure": {"cell": {"a": 17.402, "b": 4.262, "c": 7.959, "beta": 107.24}, "sites": [["Ba", "4i", 0.2406, 0, 0.2029], ["Ba", "4i", 0.4209, 0, 0.601], ["Zn", "2a", 0, 0, 0], ["Zn", "4i", 0.0841, 0, 0.7731], ["Ga", "4i", 0.4135, 0, 0.0329]], "relaxed_in": "r²SCAN", "before_relaxation": {"source": "a calculated one from the Alexandria database", "space_group": "C2/m", "cell": {"a": 17.626, "b": 4.346, "c": 7.889, "beta": 106.66}, "sites": [["Ba", "4i", 0.2393, 0, 0.2026], ["Ba", "4i", 0.4232, 0, 0.61], ["Zn", "2a", 0, 0, 0], ["Zn", "4i", 0.0858, 0, 0.761], ["Ga", "4i", 0.4094, 0, 0.0364]]}}, "notes_on_the_results": {"notes": ["The hull is built from a list of measured and predicted phases of these elements, in the same method. Most of those were relaxed by a learned potential and then loosely by DFT, which in a few left the potential's cell as it was. Unlike the crystal, the competing phases and elements weren't searched for opposed orders of spins that no one atom holds, which could lower some of them.", "Each spin is spread over several atoms or lies between them. The spin density's absolute value adds up to 1.29 μB per formula unit, and the moments within atomic spheres, without their signs, to 0.16. The state that counts as parallel spins has a net moment of 0.60 μB per formula unit, though part of that state's own spin density is opposed, so that its absolute value adds up to 0.87. DFT often gives a metal weak moments that the real one lacks, so this one's may not be real."]}, "run_times": {"relaxation_and_ground_state": ["The learned potential PET-MAD, first guess at the structure, which DFT may not use (9 atoms): 11 s on 4 vCPUs (Intel Xeon).", "r²SCAN single point, 3 runs (9 atoms): from 11 s (135 k-points, light settings) to 50 s (36 k-points, spin-polarised) on 4 vCPUs, summing to 73 s.", "r²SCAN single point, 11 runs: from 11 s (9 atoms, 135 k-points, spin-polarised, light settings) to 49 s (9 atoms, 405 k-points, spin-polarised) on 16 vCPUs, summing to 4.6 min.", "r²SCAN relaxation, 2 runs (9 atoms, 160 k-points): 17 s (7 steps) and 45 s (spin-polarised, 4 steps) on 16 vCPUs.", "r²SCAN single point, 21 runs (spin-polarised): from 18 s (9 atoms, 60 k-points, light settings) to 10 min (9 atoms, 405 k-points) on 4 vCPUs (Intel Xeon), summing to 51 min.", "r²SCAN relaxation (18 atoms, 80 k-points, spin-polarised, 6 steps): 3.2 min on 16 vCPUs (Intel Xeon).", "r²SCAN single point with band energies (18 atoms, 196 k-points, bands at 146 k-points, spin-polarised): 2.9 min on 16 vCPUs (Intel Xeon).", "Together these used 6.6 vCPU-hours."]}}